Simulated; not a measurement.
{"material": "amorphous Hf₇₁Al₁₉Zr₁₀ oxide", "nominal_atomic_percent": {"Al": 6.54, "Hf": 24.44, "O": 65.58, "Zr": 3.44}, "how_its_cells_were_made": "The learned potential PET-MAD-S 1.6 cooled 6 melts of about 99 atoms (starting temperature 4000 to 4400 K) at 88 to 97 K/ps, with its pressure corrected to DFT's, to 45% of their starting temperature, and then to 300 K in a few ps. VASP, in r²SCAN+rVV10 without spin, then relaxed each glass's atoms and volume at 0 K. Springs kept the hot anions from pairing. So fast a quench leaves more disorder than a real glass has, and the composition may really crystallise or unmix.", "cell": "Number 2 of 6. One cell's values scatter about the glass's.", "atoms_in_the_cell": {"Al": 6, "Hf": 24, "O": 63, "Zr": 3}, "structure": {"method": "A learned potential's quench, last relaxed in r²SCAN+rVV10 by our DFT code.", "cubic_cell_side_angstrom": 10.577, "positions_angstrom": {"Al": [[9.09, 5.91, 7.85], [10.49, 4.42, 1.28], [6.99, 3.38, 8.44], [3.05, 8.13, 8.39], [4.19, 2.28, 7.76], [1.63, 2.24, 9.91]], "Hf": [[7.37, 6.08, 10.55], [7.61, 4.51, 2.81], [4.21, 10.15, 5.86], [3.06, 9.25, 2.84], [10.3, 5.06, 4.86], [2.61, 5.33, 2.94], [4.34, 7.17, 0.45], [4.61, 3.95, 10.25], [7.33, 10.56, 2.95], [10.51, 10.18, 4.78], [4.91, 1.99, 3.05], [1.49, 5.69, 9.78], [1.22, 9.31, 0.06], [7.17, 0.44, 6.56], [10.12, 2.39, 3.43], [8.51, 7.77, 5.2], [5.77, 7.38, 3.49], [8.52, 9.54, 9.94], [7.71, 2.28, 0.5], [10.26, 7.32, 2.26], [2.38, 2.31, 5.06], [1.68, 7.51, 5.68], [0.95, 0.05, 7.69], [3.6, 5.18, 7.08]], "O": [[3.71, 9.23, 0.8], [3.49, 5.27, 0.99], [3.41, 2.06, 9.39], [8.99, 5.64, 1.34], [7.65, 5.13, 8.71], [2.45, 0.72, 6.51], [8.46, 9.75, 5.53], [3.19, 3.23, 6.65], [9.84, 8.4, 0.6], [2.19, 6.62, 7.71], [3.72, 7.17, 2.64], [6.92, 2.51, 2.61], [8.65, 2.78, 9.32], [4.28, 2.64, 1.2], [0.99, 3.73, 0.02], [5.43, 5.78, 9.95], [8.88, 6.14, 3.79], [6.14, 7.17, 1.38], [0.73, 2.01, 8.44], [5.21, 3.73, 8.08], [6.62, 7.25, 5.28], [8.81, 3.63, 4.26], [4.66, 9.06, 4.11], [7.78, 10.43, 8.37], [6.42, 0.74, 4.54], [0.55, 3.25, 5.37], [4.67, 8.05, 9.09], [1.05, 1.14, 3.97], [7.43, 7.87, 9.59], [6.9, 4.26, 0.84], [8.11, 0.3, 0.82], [0.7, 4.1, 2.92], [6.0, 5.33, 3.44], [9.39, 3.01, 1.59], [1.05, 6.48, 3.78], [1.32, 8.67, 1.97], [10.28, 5.98, 9.11], [2.29, 7.52, 10.1], [7.6, 2.42, 7.03], [5.92, 9.34, 6.66], [5.2, 6.18, 7.07], [2.88, 5.79, 5.22], [3.35, 3.51, 3.62], [1.74, 0.74, 0.3], [10.02, 0.98, 6.39], [0.95, 5.95, 1.24], [9.19, 0.64, 3.41], [2.32, 9.69, 8.86], [9.96, 8.53, 3.83], [10.39, 6.71, 6.01], [9.46, 4.56, 6.77], [8.28, 7.33, 7.21], [3.26, 8.55, 6.66], [5.14, 1.0, 7.11], [3.31, 0.64, 2.38], [5.7, 0.46, 1.75], [1.93, 9.21, 4.5], [7.38, 8.61, 3.18], [3.03, 4.62, 9.03], [0.46, 9.12, 6.5], [6.14, 2.4, 9.83], [3.98, 1.2, 4.64], [10.37, 10.0, 9.3]], "Zr": [[9.64, 2.67, 7.4], [3.98, 0.68, 0.5], [6.26, 7.66, 7.66]]}}, "density": {"method": "The volume that VASP's r²SCAN+rVV10 gave after the learned potential's quench.", "known_error": "It was 4% from the measured density (root mean square) in 45 oxide glasses and dense films.", "g_per_cm3": 8.04}, "thermal_conductivity": {"method": "Calculated by the harmonic theory of Allen and Feldman, in r²SCAN+rVV10 without spin, by our plane-wave PAW DFT code. That relaxed the cell's atoms again at its volume, to 0.003 eV/Å, and found its force constants by perturbation theory, at 500 eV and Γ. They were interpolated to 4×4×4 wavevectors, with the long-ranged forces of the Born charges. A mode's diffusivity sums its couplings to the others by the heat flux, and we gave that sum's delta function a Gaussian's standard deviation of 1.3 meV, which is four spacings of the lower half of the modes. The modes have Bose–Einstein statistics, and the structure is frozen at every temperature. Anharmonicity, the long free paths of sound waves, any electrons' heat and a film's interfaces are left out.", "known_error": "It usually reads low, and it failed its check on films. For about 55 bulk oxide glasses at room temperature, it gave a median 0.8 of the measured value, and 0.65 to 1.1 for eight in ten. About a quarter of those were measured as diffusivities, which we multiplied by our own heat capacities. For 19 oxide and nitride films the median was 0.8 too, but that range was 0.5 to 1.6, and it predicted the changes between one laboratory's films no better than assuming none. In–Zn and In–Ga–Zn oxides read 0.45 to 0.75, and no oxide of Hf or Zr could be checked. Other temperatures are nearly unchecked, and the cold values can be much lower still, as Si₃N₄'s was at 100 K.", "at_300_k_w_per_m_k": 0.845, "along_x_y_and_z_at_300_k_w_per_m_k": [0.785, 0.902, 0.848], "by_temperature_w_per_m_k": {"100 K": 0.398, "150 K": 0.562, "200 K": 0.687, "250 K": 0.778, "300 K": 0.845, "400 K": 0.929, "500 K": 0.977, "600 K": 1.01}}, "dielectric_response": {"method": "Perturbation theory in r²SCAN+rVV10 by our DFT code, on a shifted 2×2×2 mesh, with the ions' part from the harmonic modes at Γ. One soft mode can dominate that part in a cell.", "known_error": "These weren't themselves checked against measurements. In 356 oxide cells both constants were a median 2% above those of a method in VASP, whose static constant erred by about 25% against measured oxides. That one was 1.6 to 1.8 times too high for five of nine films with much La or Zr, and only 0.4 to 0.6 of the four highest measured constants, those of Nb₂O₅, SrTa₂O₆, LaLuO₃ and a bismuth borate.", "electronic_dielectric_constant": 4.1, "static_dielectric_constant": 18.8, "mean_born_charges_e": {"Al": 2.98, "Hf": 4.92, "O": -2.4, "Zr": 5.02}}, "run_times": ["r²SCAN+rVV10 relaxation, perturbation theory with a field and Allen–Feldman sums in our DFT code (96 atoms): 590 s on 16 vCPUs (AMD EPYC)."]}